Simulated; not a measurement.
{"formula": "Na2In2SiS6", "space_group": "Cc", "property": "relaxed structure and ground state", "method": {"name": "PBEsol", "program": "dft", "in_general": "The crystal is relaxed with density functional theory in a plane-wave PAW code, using PBEsol, a GGA functional, with spin. DFT starts from a learned potential's guess (PET-MAD or PET-OMat) where that lies near the starting structure, and from the starting structure too where the guess goes far. A few collinear magnetic orders are tried wherever a moment survives, and the relaxation keeps the starting symmetry unless such an order lowers it. All this is at 0 K, for perfectly ordered crystals, without zero-point energy, spin–orbit coupling, a Hubbard U or long-range dispersion forces."}, "structure": {"cell": {"a": 11.921, "b": 7.9, "c": 12.214, "beta": 108.27}, "sites": [["Na", "4a", 0, 0.0711, 0], ["Na", "4a", 0.219, 0.2963, 0.6803], ["In", "4a", 0.0415, 0.4121, 0.3163], ["In", "4a", 0.3577, 0.0534, 0.0141], ["Si", "4a", 0.2964, 0.2169, 0.2581], ["S", "4a", 0.0214, 0.2778, 0.489], ["S", "4a", 0.2197, 0.0056, 0.3161], ["S", "4a", 0.2213, 0.2395, 0.0764], ["S", "4a", 0.2562, 0.4418, 0.3379], ["S", "4a", 0.419, 0.2036, 0.6309], ["S", "4a", 0.4847, 0.2183, 0.3066]], "relaxed_in": "PBEsol", "starting_structure": "a measured one from the Crystallography Open Database", "before_relaxation": {"space_group": "Cc", "cell": {"a": 11.983, "b": 7.786, "c": 12.126, "beta": 108.15}, "sites": [["Na", "4a", 0, 0.0696, 0], ["Na", "4a", 0.2175, 0.3169, 0.661], ["In", "4a", 0.0348, 0.4168, 0.3085], ["In", "4a", 0.3516, 0.0585, 0.0054], ["Si", "4a", 0.2909, 0.22, 0.2539], ["S", "4a", 0.0159, 0.2791, 0.4813], ["S", "4a", 0.216, 0.0031, 0.3085], ["S", "4a", 0.2194, 0.2454, 0.0715], ["S", "4a", 0.2478, 0.4441, 0.3333], ["S", "4a", 0.4147, 0.1982, 0.623], ["S", "4a", 0.4765, 0.2237, 0.3024]]}}, "values": {"volume_Å3_per_atom": 24.83, "density_g_per_cm3": 3.02, "formation_energy_eV_per_atom": -0.854, "band_gap_eV": 2.32, "least_direct_gap_eV": 2.32, "magnetic_order": "none"}, "measured": ["Measured at an unlisted temperature: a = 11.983 Å, b = 7.786 Å, c = 12.126 Å and β = 108.15° (Yohannan and Vidyasagar, Journal of Solid State Chemistry, 2016; COD 1561502). The relaxed volume is 1.6% larger. In the measured cell, the relaxed fractional coordinates put every atom within 0.23 Å of its measured place."], "notes_on_the_results": {"notes": ["Relaxed Na₂In₂SiS₆: space group Cc, 22 atoms in the primitive cell, 24.83 Å³ per atom, 3.02 g/cm³", "Neighbours: Na1 has 5 S at 2.76 to 2.96 Å [distorted NaS₅ trigonal bipyramid]. Na2 has 5 S (4 at 2.74 to 2.90 and 1 at 3.59 Å) [1 more S at 3.88 Å]. In1 and In2 have 4 S at 2.44 to 2.51 Å [InS₄ tetrahedron, angles 96 to 116°]. Si has 4 S (1 at 2.12, 2 at 2.13 and 1 at 2.15 Å) [SiS₄ tetrahedron, angles 104 to 116°]. S1 and S5 have 2 In at 2.44 to 2.46 Å (100 to 102° apart) and 2 Na at 2.74 to 2.77 Å. S2 and S3 have 1 Si at 2.12 to 2.13 Å, 1 In at 2.48 to 2.51 Å (Si–S–In 100 to 104°) and 1 Na at 2.84 to 2.90 Å. S4 has 1 Si at 2.15 Å, 1 In at 2.50 Å and 2 Na at 2.77 and 2.96 Å. S6 has 1 Si at 2.13 Å, 1 In at 2.50 Å (Si–S–In 105°) and 2 Na at 2.85 and 3.59 Å. The shortest In–Si distance is 3.53 Å, Na–Si 3.60 Å, In–In 3.75 Å and Na–In 3.84 Å.", "DFT ends in this structure both from the starting structure and from a learned potential's guess.", "Formation energy: −0.854 eV per atom, from bcc Na (space group Im-3m), tetragonal In (space group I4/mmm), Si (space group Fd-3m) and orthorhombic S₈ (space group Fddd).", "Magnetism: no moments survive from a start with parallel spins.", "Band gap (PBEsol): 2.32 eV, direct, at Γ."]}, "run_times": {"this_calculation": ["The learned potential PET-MAD, first guess at the structure, which DFT may not use (22 atoms): 13 s on 4 vCPUs (AMD EPYC).", "PBEsol single point, 3 runs (22 atoms): from 30 s (24 k-points, spin-polarised) to 49 s (72 k-points) on 4 vCPUs (AMD EPYC), summing to 1.8 min.", "PBEsol relaxation (22 atoms, 24 k-points, 7 steps): 10 s on 16 vCPUs (AMD EPYC).", "PBEsol relaxation (22 atoms, 15 k-points, 6 steps): 25 s on 4 vCPUs (AMD EPYC).", "PBEsol single point with band energies (22 atoms, 24 k-points, bands at 54 k-points): 52 s on 16 vCPUs (Intel Xeon).", "PBEsol single point with band energies (22 atoms, 24 k-points, bands at 5 k-points): 24 s on 4 vCPUs (AMD EPYC).", "Together these used 28 vCPU-minutes."]}}